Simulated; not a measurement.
{"formula": "WMoSe4", "space_group": "Cmm2", "property": "point defect", "of": {"defect": "Nb on Mo's site"}, "method": {"name": "HSE06 supercell at one k-point, with the atoms held where r²SCAN+rVV10 left them after a search in PBEsol, and corrected for its size", "program": "VASP 6.6.1, with our DFT code for the band gap and the permittivities, and pydefect 0.10.1 for the correction", "known_error": "Only two deep acceptors' levels were checked, which were 0.06 and 0.13 eV deeper than measured."}, "notes": ["Charges from +1 to −1 were calculated, in a supercell of 48 atoms whose images lie 10.1 Å apart. There, at one mean-value k-point, away from Γ, VASP relaxed seven defect structures with PBEsol, and then, with r²SCAN+rVV10, the best at each charge that the defect held. A relaxation stops, often at its first step in the second functional, once it is predicted to gain under 4 meV more in the first or 8 meV in the second, and that gain is counted. One that runs out of steps may have up to 50 meV left. The size correction (after Kumagai and Oba) uses a static permittivity of 6.2 to 15.4 by axis.", "Where Nb has a partly filled d or f shell, its levels are less sure, since its structures and spins are r²SCAN's, and a hybrid too can misplace such a shell.", "Only the nearest neighbours are listed, so longer bonds may be left out."], "caution": "Some of these results are doubtful; see the notes after them.", "structure": {"cell": {"a": 3.311, "b": 13.329, "c": 5.713}, "sites": [["W", "2a", 0, 0, 0], ["Mo", "2b", 0, 0.5, 0.4978], ["Se", "4e", 0, 0.1247, 0.3323], ["Se", "4e", 0, 0.3756, 0.8327]], "relaxed_in": "r²SCAN+rVV10", "starting_structure": "a calculated one from the Open Quantum Materials Database"}, "values": {"host_band_gap_eV": 1.5, "stable_charges": [0, -1], "transition_levels": [{"charges": "0/-1", "above_valence_band_eV": null, "below_conduction_band_eV": null}]}, "ground_state": {"method": "r²SCAN+rVV10", "program": "our DFT code", "energy_above_hull_meV_per_atom": 6, "magnetic_order": "none"}, "notes_on_the_results": {"notes": ["VASP then ran HSE06 on two of the defect's structures and on the perfect cell, with the atoms held. Those are the states that were stable in r²SCAN or might become so, and the hybrid hasn't tested any other charge. The valence-band top is the perfect cell's highest level, moved by r²SCAN's step from its k-point to the true top, and the gap of 1.5 eV is HSE06's by our DFT code. These values leave out spin–orbit coupling, which narrows the ground state's gap by 0.04 eV.", "A carrier is widely spread in the hybrid. In so small a cell its exchange with itself and the size correction then make its level too deep, so that isn't settled. In our tests such acceptors came out 0.15 to 0.35 eV deeper than measured.", "As the Fermi level rises through the gap, the defect's charge goes from 0 to −1. (0/−1) isn't settled, and came out 0.22 eV above the valence-band top and 1.27 eV below the conduction-band bottom. No positive state was found to be stable in the gap.", "Counting from the valence-band top, the study from r²SCAN+rVV10's energies, in the same gap, has (0/−1) shallow, about 0.1 eV from the valence-band top by a hydrogen-like model.", "At a charge of 0, with one unpaired electron, it has 6 Se at 2.58 Å, where Mo had 6 Se at 2.53 Å. At a charge of −1, it has 6 Se at 2.59 Å, where Mo had 6 Se at 2.53 Å.", "At a charge of 0 a carrier has a wide orbital, which in so small a cell gains up to 0.13 eV too much by exchange with itself, so it may be bound that much less.", "The remaining notes are on the crystal's structure and ground state.", "Another structure of this formula, one from the Materials Project in space group P-6m2, lies 5 meV per atom below the crystal.", "At its size, the gap in r²SCAN+rVV10 is typically 20 to 40% too narrow, by our tests, and can be under half the real one."]}, "run_times": {"this_property": ["Our DFT code, r²SCAN single point, 2 runs (6 atoms): 8 s (80 k-points) and 12 s (360 k-points) on 4 vCPUs (AMD EPYC).", "Our DFT code, r²SCAN single point with band energies, 4 runs (6 atoms): from 9 s (80 k-points, bands at 10 k-points) to 15 s (80 k-points, bands at 100 k-points) on 4 vCPUs (AMD EPYC), summing to 47 s.", "Our DFT code, HSE06 single point with band energies (6 atoms, 144 k-points, bands at 4 k-points): 81 s on 16 vCPUs (AMD EPYC).", "Our DFT code, r²SCAN DFPT Γ-point phonons, permittivity and Born charges with their ground state (6 atoms, 144 k-points, further k-points of its own for the field's response): 37 s on 16 vCPUs (AMD EPYC).", "pydefect, finite-size charge corrections, 7 runs: 2 s each on 4 vCPUs (AMD EPYC), summing to 14 s.", "Its runs, timed or not, include those on the perfect crystal, and the semilocal search for the defect's structures."]}}